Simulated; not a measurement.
{"formula": "Rb3LiPu2S6", "space_group": "C2/m", "property": "orbital make-up of the electronic states", "method": {"name": "r²SCAN+rVV10, with Löwdin's projections of the states", "program": "our DFT code", "known_error": "In our tests on 61 crystals, our DFT code and VASP agreed within 0.05 eV on a centre and 1 point on a share nine times in ten, but another choice of orbitals often changes a share by 10 to 60% of itself, and typically moves a centre by 0.1 eV, or by 0.3 for an early metal's d and 0.7 for a metal's p."}, "notes": ["Our DFT code projects the states on free atoms' orbitals, made orthogonal by Löwdin's method, and our own script averages over energy, so counts and shares are approximate.", "A shell's centre is the mean energy of the middle 80% of its filled states, over all its element's atoms, and its marks are the means around their 10% and 90% points. Its count includes its share of the bonds, so a formally empty shell has one too.", "Energies are from the valence-band top, and states are counted down to −12 eV, or −17 for Rb 4p, Pu 6d and S 3p. A shell may have gaps between its marks, so its centre is a mean and needn't be a level. Weight in a distant band can pull a mark far out, and the centre too.", "In reality the 5f states of Pu are much changed by spin–orbit coupling and by correlation, which are left out, so their figures are only a rough guide.", "The shares of the highest filled and the lowest empty state are means over any states that are degenerate with them. Those within 0.3 eV can differ, since a flatter band nearby can outweigh that state.", "The rest of the states lies in shells that aren't named, such as most elements' outer s, or in no orbital, as between the atoms. Most metals' empty p shells aren't projected on, so their neighbours' counts and shares take in part of that weight.", "The d shell of Pu is wide enough to take in part of the neighbours' states, so its weight in the filled states can be too high.", "These states are calculated without spin–orbit coupling, which would split Rb 4p.", "The remaining notes are on the crystal's structure and ground state.", "A partly filled 5f shell has several states in r²SCAN, and a calculation can end in one that is up to 0.1 eV per atom above the lowest, with another gap and another ranking of the magnetic orders.", "r²SCAN puts the filled 5f levels of plutonium too high and the empty ones too low, so the real gap may be much wider than r²SCAN's.", "r²SCAN+rVV10 can choose the wrong magnetic order, or give one to a crystal that really has none."], "caution": "The crystal's structure or ground state is in some doubt; see the notes after the results.", "values": {"filled_shells": {"Rb 4p": {"electrons_per_atom": 6.0, "centre_eV": -10.64, "lower_mark_eV": -11.4, "upper_mark_eV": -10.3}, "Pu 6d": {"electrons_per_atom": 2.4, "centre_eV": null, "lower_mark_eV": null, "upper_mark_eV": -1.5}, "Pu 5f": {"electrons_per_atom": 5.0, "centre_eV": -1.31, "lower_mark_eV": -2.2, "upper_mark_eV": -0.3}, "S 3p": {"electrons_per_atom": 4.7, "centre_eV": -1.81, "lower_mark_eV": -2.9, "upper_mark_eV": -0.8}}, "shares_within_0.3_eV_of_the_valence_band_top_percent": {"Pu 5f": 55, "S 3p": 41, "Pu 6d": 1, "the rest": 3}, "shares_within_0.3_eV_of_the_conduction_band_bottom_percent": {"Pu 5f": 87, "S 3p": 9, "Pu 6d": 2, "the rest": 2}, "shares_of_the_highest_filled_state_percent": {"S 3p": 57, "Pu 5f": 40, "the rest": 3}, "shares_of_the_lowest_empty_state_percent": {"Pu 5f": 97, "S 3p": 2, "the rest": 1}, "other_spins_edge_below_the_valence_band_top_eV": 0.78, "other_spins_edge_above_the_conduction_band_bottom_eV": 1.3, "top_and_bottom_have_opposite_spins": false}, "structure": {"cell": {"a": 6.961, "b": 12.272, "c": 7.889, "beta": 107.33}, "sites": [["Rb", "2a", 0, 0, 0], ["Rb", "4g", 0, 0.343, 0], ["Li", "2d", 0, 0.5, 0.5], ["Pu", "4h", 0, 0.1669, 0.5], ["S", "4i", 0.2164, 0, 0.6861], ["S", "8j", 0.239, 0.3241, 0.6938]], "relaxed_in": "r²SCAN+rVV10", "starting_structure": "a calculated one from the Alexandria database"}, "ground_state": {"method": "r²SCAN+rVV10", "program": "our DFT code", "energy_above_hull_meV_per_atom": 17, "magnetic_order": "ferromagnetic", "kind_of_order_is_decided_in_this_method": false}, "notes_on_the_results": {"notes": ["Part of Pu 6d lies far down, among the s bands, which pull its lower mark down to −11.8 eV, and can pull its centre too, which comes out at −4.28 eV, so neither is given as a value.", "The highest energy at which Rb 4p holds most of the states is −9.99 eV, and the next band begins 6.50 eV above that.", "The remaining notes are on the crystal's structure and ground state.", "The ground state's moments on plutonium are the spins alone, without the orbital moments that spin–orbit coupling brings. The real moments on plutonium, and their order, may be quite different, or they may vanish.", "The magnetic order is undecided, since the lowest states are too close to rank with confidence."]}, "run_times": {"this_property": ["Our DFT code, r²SCAN+rVV10 single point with density of states (12 atoms, 100 k-points, 800-point k-mesh for the density of states, spin-polarised): 2.5 min on 16 vCPUs (Intel Xeon)."]}}